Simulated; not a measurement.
{"formula": "Ca2Pd4Ge3Sb", "space_group": "P-4m2", "property": "optical response and colour of a metal", "method": {"name": "r²SCAN", "program": "dft", "known_error": "In our tests on 21 metals, its reflectance near 633 nm missed the measured one by 4 percentage points in the median, but by 19 to 28 in copper, TiN and AuAl₂, and in an earlier test by 38 in VN."}, "notes": ["The spectrum is that of independent particles, without local fields or spin–orbit coupling. The free electrons' damping isn't calculated, but taken as 0.1 eV. The transitions between bands are smeared by 0.1 eV, and their lifetimes, which would smooth peaks and dips, are left out.", "A reflectance is a flat surface's at normal incidence, and the colour is that of its mirror reflection in daylight. They and ε are means over polarisations. The film is free-standing and has that mean ε, and the sunlight is AM1.5G. The sphere is far smaller than the wavelength, and a value for a range is a mean over photon energy. The dip is the lowest clear local minimum from 390 to 750 nm, and its place is only rough.", "The lowest plasmon is taken as the first energy at which ε₁ rises through zero with an ε₂ under 2, or under 5 if that zero is sharp. The strongest peak of energy loss can lie far higher. Over 8 eV ε₁ often grazes zero, so the plasmon can be many eV wide, and another zero could have counted. Its energy hasn't been tested against measurement."], "structure": {"cell": {"a": 4.37, "c": 10.364}, "sites": [["Ca", "2g", 0, 0.5, 0.2409], ["Pd", "1a", 0, 0, 0], ["Pd", "1b", 0.5, 0.5, 0], ["Pd", "2g", 0, 0.5, 0.645], ["Ge", "1c", 0.5, 0.5, 0.5], ["Ge", "2g", 0, 0.5, 0.8811], ["Sb", "1d", 0, 0, 0.5]], "relaxed_in": "r²SCAN", "starting_structure": "a calculated one from the Alexandria database"}, "values": {"unscreened_plasma_energy_of_free_electrons_eV": 4.8, "least_unscreened_plasma_energy_over_polarisations_eV": 2.61, "polarisation_of_plasmon_and_onset": "across c", "lowest_plasmon_eV": 12.66, "interband_onset_eV": null, "reflectance_percent": {"450 nm": 40, "550 nm": 64, "633 nm": 68, "650 nm": 69}, "permittivity_at_633_nm": {"ε1": -9.8, "ε2": 11}, "dip_in_reflectance": {"wavelength_nm": 400, "reflectance_percent": 27}, "interband_ε2": {"0.5 eV": 54, "0.75 eV": 45, "1 eV": 43, "1.25 eV": 28, "1.5 eV": 18, "2 eV": 11, "3 eV": 5.0, "5 eV": 7.4}, "plasmonic_quality_−ε1/ε2_at_633_nm": 0.87, "colour_CIELAB": {"L*": 83, "a*": -6, "b*": 21, "C*": 22}, "sunlight_absorbed_by_an_opaque_piece_percent": 34, "daylight_through_a_10_nm_film_percent": 41, "width_of_hyperbolic_range_eV": 0.0, "absorption_of_a_small_sphere_in_water_um2_per_um3": {"400 to 700 nm": 34, "700 to 1350 nm": 4.1}, "mean_interband_ε2_from_800_to_2500_nm": 36}, "ground_state": {"method": "r²SCAN", "program": "dft", "energy_above_hull_meV_per_atom": 59, "magnetic_order": "none"}, "notes_on_the_results": {"notes": ["The free electrons' plasma energy is 4.80 eV (5.6 across c and 2.6 along c). The plasmon is given for light polarised across c, where the crystal conducts best. That polarisation's ε₁ first rises through zero at 2.82 eV, but with an ε₂ of 5.0 that is too damped to count as a plasmon. With such a loss a zero counts only if its width is under a fifth of its energy, and this one's width is 1.41 eV. The lowest zero that is sharp, or has little loss, is the plasmon at 12.66 eV. By axis, the lowest plasmons are: none under 8 eV (a zero at 2.82 eV is too damped) across c and 3.04 eV (a zero at 0.30 eV is too damped) along c.", "Up to 8 eV, the mean ε₂ of the transitions between bands has a local peak of 7.7 at 3.8 eV. For light polarised across c, the ε₂ of the transitions between bands is already over 1 at 0.3 eV, the lowest energy that is looked at, so no onset is given. A clear window, in which it stays under 1 just above the plasmon, is looked for only where the plasmon lies under 5 eV.", "Between 0.5 and 5 eV, a small sphere of it in water absorbs with its most prominent peak at 2.59 eV, where its cross-section for each volume is 51 μm² per μm³ and ε is −2.3 + 4.4i for the polarisation that absorbs most. The sphere's plasmon needs ε₁ near −3.5 and a small ε₂.", "From 0.3 eV, the lowest energy that is looked at, to 1.06 eV, ε₁ is negative for one polarisation and positive for another, and that is the widest of several such stretches. But to count as hyperbolic it has to be larger in size than ε₂ in both, and no such range is 0.05 eV wide. Within that stretch it comes nearest at 0.74 eV, where ε is −50 + 50i across c and 26 + 50i along c."]}, "run_times": {"this_property": ["r²SCAN single point with independent-particle optics (10 atoms, 294 k-points, 147-point k-mesh for the optics, 166 bands, k·p interpolation between the k-points): 2.4 min on 4 vCPUs (AMD EPYC)."]}}